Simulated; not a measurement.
{"defect": "interstitial O", "place": "9.0 Å into the In₀.₅Ga₀.₅As from interface 2, the lower cation-terminated (001) face of In₀.₅Ga₀.₅As under Al₂O₃", "stack": "Al₂O₃ on cation-terminated In₀.₅Ga₀.₅As(001)", "series": ["interstitial O in a stack of Al₂O₃ on cation-terminated In₀.₅Ga₀.₅As(001), by its depth at interface 2, the lower cation-terminated (001) face of In₀.₅Ga₀.₅As under Al₂O₃"], "model": "The clean cell has 262 atoms and is 11.8 × 11.7 Å in the plane. It repeats 19 Å of In₀.₅Ga₀.₅As and 13 Å of amorphous Al₂O₃, with no vacuum. The cell is a periodic stack of 19 Å of In₀.₅Ga₀.₅As(001), at its own r²SCAN lattice in the plane, and 13 Å of amorphous Al₂O₃, of about 3.2 g/cm³. The alloy is ordered, with In and Ga in alternate planes that are normal to the interface. The channel's two faces have 19 In–O, 14 Ga–O and 2 Ga–H bonds. The film has just enough oxygen to close every shell. The learned potentials NEP89 and PET-MAD melted the film and cooled it over about 140 ps, with restraints that kept the faces' chosen bonds, the layers and a small dipole, and kept it from crystallising. It was chosen from several such quenches for a clean gap and a weak field in the channel, in r²SCAN. r²SCAN made and undid 12 defects in it, to let it settle, and relaxed its atoms and its period. A real interface has many local structures, and this is only one model. The disorder of so small a cell leaves a built-in field of about 0.5 V/nm in the film, in HSE06, which shifts its levels with depth.", "method": "Plane-wave PAW DFT in our DFT code, with waves that fade out about a cutoff of 510 eV and end at 561, the one k-point (¼, ¼, ¼) and 0.01 eV of Gaussian smearing. The meta-GGA r²SCAN and the screened hybrid HSE06 each relaxed all the atoms, at a fixed lattice. The learned potential PET-MAD, which knows no charge, relaxed 78 starts near this site and proposed 28 forms. Rough neutral single points, and then the relaxed states' orbitals, suggested which charges could be stable with the Fermi level between about -0.2 and 1.2 eV on HSE06's scale below. No charge past ±4 was tried, nor past ±2 in a cell that differs from the clean one only by an O atom or an added H. r²SCAN relaxed the likeliest forms, and some that were built by rule, with the charge +2, +1, 0, −1 or −2. In each charge that it held, it also relaxed any new form among the lowest two that another learned potential found from those forms and 32 or more distortions. That search had two rounds, whose starts and forms are counted together, repeats included. The second had more and other distortions, and handed up to twice as many forms to r²SCAN. HSE06 relaxed the lowest of them and further starts, with the charge +1, 0, −1 or −2. Each charge's lowest state was then solved again, in every functional, with a free spin and a search for lower electronic states. A charge counts only if it stays at the defect. Its periodic images are removed by this study's own solution of Komsa and Pasquarello's model, with a Gaussian charge and a fitted dipole between layers of calculated permittivity, lined up at the far atoms. As a check, HSE06 relaxed each state again in a cell of twice the area, without that search. A layer's band edges are calculated apart, in the same functional on a k-mesh, and lined up by the potential at its inner atoms. They are the bulk material's, and lack a thin layer's confinement, though a monolayer's are those of the lone sheet. A crystal's have r²SCAN's shift from spin–orbit coupling, which nothing else has, and a glass's lie in the tails of its bands. No energy has vibrations or temperature.", "known_errors": "Against 10 measured levels of dangling bonds at Si and SiC under SiO₂, HSE06 was 0.58 eV off on average (28% of the gap). That failed our check, as it did no better between like cases than predicting no change. On Si its +1/0 levels were on average 0.31 eV too low (28%), and its 0/−1 levels 0.13 eV too high (12%). On SiC those of a C adatom over a second-layer C, which may not be the measured centre, were 2.01 eV too high (62%). Against 46 measured levels of main-group defects in bulk crystals, placed in the middle of such stacks' channels, HSE06 gave a value for 43, and was 0.13 eV off on average (7% of the gap). That missed our marks, but beat predicting no change between like cases. Against 24 measured levels of transition metals placed likewise, HSE06 was 0.18 eV off on average (13% of the gap). That passed our check. Against 9 measured levels in insulators, which are less surely assigned, HSE06 gave a value for 7, and was 0.54 eV off on average (8% of the insulator's calculated gap), mostly too low. That missed our marks, but beat predicting no change between like cases. Against 36 measured valence offsets at insulators, HSE06 was 0.73 eV off on average (36% of their size), mostly too low. That missed our marks, but beat predicting no change between like cases. HSE06's isotropic hyperfine couplings were a median of 22% from 9 measured ones. That missed our marks, but beat predicting no change between like cases. This stack's HSE06 barrier for holes from In₀.₅Ga₀.₅As into amorphous Al₂O₃, as a mean over its interfaces, is 0.50 eV (19%) under one laboratory's measurement. This stack's HSE06 barrier for electrons from the valence edge of In₀.₅Ga₀.₅As into amorphous Al₂O₃, as a mean over its interfaces, is 0.08 eV (2%) under the median of 2 laboratories' measurements. A 4×4 k-mesh moved r²SCAN's formation energies of seven defects by up to 0.03 eV (about 1%) in a stack on Si that is 12 Å wide, and a Si vacancy's by 0.18 eV (about 5%) in one of 11 Å. The search for forms had one round unless the method says two, and it can miss a lower one, above all in a glass. After one round, a harder search put some charge over 0.1 eV lower in r²SCAN in 18 of 70 random defects, by 0.55 eV on average (19% of those formation energies) and up to 1.3. After two, a third round did so in 8 of 50 others, by 0.47 eV on average (23% of those formation energies) and up to 1.0. A state with fewer than two unpaired electrons had our DFT code's light search for lower electronic states, and its standard one lowered none of 180 such states. In 139 defects, VASP's r²SCAN levels on the same structures differed by 0.02 eV on average (0.8% of the first layer's HSE06 gap).", "notes": ["In charge −2 it lies 7.9 Å into the In₀.₅Ga₀.₅As from interface 2, the lower cation-terminated (001) face of In₀.₅Ga₀.₅As under Al₂O₃.", "At a level outside the gap of In₀.₅Ga₀.₅As, one of the two charges would in time give its carrier to those bands. It stays at the defect here, since this thin cell's gap is wider or its own atoms hold it."], "conventions": "Edges, levels and orbitals count from each functional's own valence edge of In₀.₅Ga₀.₅As, where that layer comes nearest to the defect. A formation energy has the Fermi level there, and exchanges atoms with O₂ molecules. Atoms keep their numbers in the clean stack. The near atoms' places count from the defect's centre, with z across the layers. Each is at its periodic image nearest that, so a bond may cross the cell's edge. An IAO charge is an atom's charge in our DFT code's intrinsic atomic orbitals. A distortion includes any shift of whole layers against each other, which so small a cell can exaggerate.", "band_edges_eV": {"HSE06": {"In₀.₅Ga₀.₅As": {"valence": 0.0, "conduction": 0.52}, "amorphous Al₂O₃": {"valence": -1.88, "conduction": 3.56}}, "HISS": {"In₀.₅Ga₀.₅As": {"valence": 0.0, "conduction": 0.84}, "amorphous Al₂O₃": {"valence": -2.36, "conduction": 4.15}}, "TASK": {"In₀.₅Ga₀.₅As": {"valence": 0.0, "conduction": 0.83}, "amorphous Al₂O₃": {"valence": -1.39, "conduction": 4.73}}, "r²SCAN": {"In₀.₅Ga₀.₅As": {"valence": 0.0, "conduction": 0.19}, "amorphous Al₂O₃": {"valence": -1.27, "conduction": 3.1}}, "G₀W₀ from HSE06, in the bulk crystal, on HSE06's scale, with no like correction to the defect's levels": {"known_error": "G₀W₀'s edges aren't shown to be better than the hybrids'. It has no vertex terms or vibrations, its gap of Si is 1.41 eV, or 26% over the 1.12 measured at room temperature, and a start from r²SCAN made seven crystals' gaps 6 to 15% narrower.", "In₀.₅Ga₀.₅As": {"valence": -0.53, "conduction": 0.14}}}, "lowest held charges as the Fermi level rises through the gap of In₀.₅Ga₀.₅As": {"HSE06": ["0"], "HISS": ["0"], "TASK": ["0"], "r²SCAN": ["0"]}, "charge_transition_levels": [{"charges": "0/−2", "eV": {"HSE06": 1.11, "HISS": 1.35, "TASK": 1.01, "r²SCAN": 0.8}, "against In₀.₅Ga₀.₅As": {"over the conduction edge": ["HSE06", "HISS", "TASK", "r²SCAN"]}, "in_HSE06": {"both_charges_can_be_the_lowest": true, "mass_weighted_distortion_angstrom_root_u": 17.2, "note": "The two charges differ in their bonds, so the distortion and any relaxation energy include that rebonding, which may have a barrier.", "from the edges of In₀.₅Ga₀.₅As, eV": {"over_valence": 1.11, "under_conduction": -0.59}, "from the edges of amorphous Al₂O₃, eV": {"over_valence": 2.98, "under_conduction": 2.45}, "eV in a cell of twice the area": 1.06}}], "charge_states": [{"charge": "0", "in_HSE06": {"net_spin_moment_mu_B": 0, "atoms": [{"atom": "O263", "bonds_angstrom": {"As45": 1.756, "Ga54": 1.814}, "bond_angles_degrees": [141.8], "iao_charge": -0.82}, {"atom": "As45", "bonds_angstrom": {"O263": 1.756, "Ga38": 2.461, "In53": 2.599, "In37": 2.616}, "bond_angles_degrees": [83.3, 106.0, 114.9, 115.3, 116.0, 116.5], "iao_charge": 0.4, "iao_charge_in_the_clean_stack": -0.17}, {"atom": "Ga54", "bonds_angstrom": {"O263": 1.814, "As63": 2.454, "As48": 2.458, "As62": 2.471}, "bond_angles_degrees": [96.6, 96.8, 112.6, 114.4, 116.9, 117.0], "iao_charge": 0.39, "iao_charge_in_the_clean_stack": 0.11}], "new_bonds_angstrom": {"As45–O263": 1.76, "Ga54–O263": 1.81}, "broken_bonds_angstrom": {"As45–Ga54": 3.37}, "largest_move_of_a_host_atom_angstrom": {"within 5 Å": 0.54, "beyond": 0.18}, "included_correction_for_periodic_images_eV": 0.0, "near_atoms_angstrom": {"O263": [0.0, 0.0, 0.0], "As45": [-0.6, 0.8, -1.44], "Ga54": [1.27, -1.17, 0.55], "In53": [-2.02, 2.14, 0.28], "As63": [-0.22, -2.59, 1.9], "As62": [2.6, 0.44, 1.86], "In37": [-1.91, -1.02, -2.79], "Ga38": [1.08, 2.07, -2.7], "As48": [2.45, -2.44, -1.2], "In69": [-1.77, -0.94, 3.19], "As61": [-0.24, 3.42, 1.72], "As58": [-3.43, 0.5, 1.74], "Ga70": [1.15, 1.94, 3.2], "In55": [-1.84, -3.91, 0.32], "As44": [-3.41, -2.43, -1.16], "As46": [2.49, 3.44, -1.18], "In49": [4.07, 1.95, 0.31]}}, "change of HSE06's formation energy in a cell of twice the area, eV": 0.1, "higher_forms_without_the_electronic_search": {"r²SCAN": [{"eV_higher": 0.06, "net_spin_moment_mu_B": 0, "new_bonds_angstrom": {"As45–O263": 1.76, "Ga54–O263": 1.82}, "broken_bonds_angstrom": {"As45–Ga54": 3.39}}, {"net_spin_moment_mu_B": 0, "new_bonds_angstrom": {"Ga38–O263": 1.83, "As45–O263": 1.76}, "broken_bonds_angstrom": {"Ga38–As45": 3.35}}, {"net_spin_moment_mu_B": 0, "new_bonds_angstrom": {"In37–O263": 2.04, "As45–O263": 1.75}, "broken_bonds_angstrom": {"In37–As45": 3.48}}]}}, {"charge": "−2", "in_HSE06": {"net_spin_moment_mu_B": 0, "atoms": [{"atom": "O263", "bonds_angstrom": {"Ga54": 1.953, "Ga38": 1.961, "In49": 2.317, "In33": 2.342}, "bond_angles_degrees": [108.5, 108.8, 109.2, 109.3, 110.0, 111.0], "iao_charge": -0.83}, {"atom": "As29", "bonds_angstrom": {"Ga24": 2.429, "In39": 2.595, "In21": 2.61}, "bond_angles_degrees": [101.2, 101.5, 104.3], "iao_charge": -0.24, "iao_charge_in_the_clean_stack": -0.17}, {"atom": "Ga38", "bonds_angstrom": {"O263": 1.961, "As30": 2.456, "As45": 2.456, "As46": 2.469}, "bond_angles_degrees": [85.5, 87.5, 87.7, 118.1, 120.0, 121.0], "iao_charge": 0.29, "iao_charge_in_the_clean_stack": 0.1}, {"atom": "Ga54", "bonds_angstrom": {"O263": 1.953, "As45": 2.458, "As48": 2.487, "As62": 2.5}, "bond_angles_degrees": [85.6, 85.9, 86.6, 116.9, 117.4, 124.3], "iao_charge": 0.3, "iao_charge_in_the_clean_stack": 0.11}, {"atom": "As63", "bonds_angstrom": {"Ga72": 2.448, "In69": 2.594, "In55": 2.607}, "bond_angles_degrees": [100.5, 104.8, 105.9], "iao_charge": -0.22, "iao_charge_in_the_clean_stack": -0.17}], "new_bonds_angstrom": {"In33–O263": 2.34, "Ga38–O263": 1.96, "In49–O263": 2.32, "Ga54–O263": 1.95}, "broken_bonds_angstrom": {"As29–Ga38": 2.96, "Ga54–As63": 2.9}, "largest_move_of_a_host_atom_angstrom": {"within 5 Å": 0.65, "beyond": 0.12}, "included_correction_for_periodic_images_eV": 0.19, "near_atoms_angstrom": {"As45": [-0.41, 0.49, -1.15], "Ga54": [1.46, -0.64, -0.04], "In53": [-1.91, 2.0, 0.33], "O263": [2.61, 0.5, -1.13], "As63": [-0.1, -2.36, 1.69], "Ga38": [1.46, 1.65, -2.24], "As62": [2.5, 0.51, 1.93], "In37": [-1.85, -1.01, -2.7], "In69": [-1.74, -1.0, 3.17], "As48": [2.49, -2.57, -1.23], "As61": [-0.23, 3.46, 1.75], "As58": [-3.43, 0.49, 1.81], "Ga70": [1.11, 2.01, 3.26], "In55": [-1.79, -3.86, 0.37], "As44": [-3.39, -2.46, -1.15], "In49": [3.96, 1.84, 0.19], "As46": [2.52, 3.59, -1.14], "In33": [3.95, -0.82, -2.53], "As30": [2.49, 0.59, -4.2], "Ga72": [-3.91, 3.21], "As29": [-0.21, 3.29, -4.04], "In39": [-1.81, 4.84, -2.71], "In21": [-1.87, 2.12, -5.68], "Ga24": [0.97, 4.79, -5.55]}}, "change of HSE06's formation energy in a cell of twice the area, eV": 0.01, "higher_forms_without_the_electronic_search": {"r²SCAN": [{"eV_higher": 0.6, "net_spin_moment_mu_B": 0, "new_bonds_angstrom": {"As48–O263": 1.76, "Ga54–O263": 1.81}, "broken_bonds_angstrom": {"As48–Ga54": 3.39}}, {"eV_higher": 0.71, "net_spin_moment_mu_B": 0, "new_bonds_angstrom": {"As30–O263": 1.78, "Ga38–O263": 1.81}, "broken_bonds_angstrom": {"As30–Ga38": 3.32}}, {"eV_higher": 0.79, "net_spin_moment_mu_B": 0, "new_bonds_angstrom": {"Ga38–O263": 1.83, "As45–O263": 1.76}, "broken_bonds_angstrom": {"Ga38–As45": 3.36}}]}}], "to_add_to_HSE06's_formation_energies_eV": {"with O from amorphous Al₂O₃ that is in equilibrium with the element Al": 5.0}, "charges_tried_and_not_held": {"HSE06": {"+1": "a hole lay in the stack's own filled states, wholly or in part", "−1": "a hole lay in the stack's own filled states, wholly or in part"}, "r²SCAN": {"+2": "a hole lay in the stack's own filled states, wholly or in part", "+1": "a hole lay in the stack's own filled states, wholly or in part", "−1": "a hole lay in the stack's own filled states, wholly or in part"}}, "agreement_of_the_functionals": {"formation_energies_of_one_sign": "2 of 2"}, "run_times": ["r²SCAN relaxation in our DFT code, 24 runs (262 to 263 atoms): 176 to 2,057 s each on 16 vCPUs (AMD EPYC, AMD EPYC 9755, Intel Xeon, Intel Xeon Platinum 8488C).", "search of the defect's forms with the learned potential PET-MAD, 2 runs (263 atoms): 321 to 505 s each on 16 vCPUs (AMD EPYC).", "r²SCAN single point with a search for lower states in our DFT code, 3 runs (262 to 263 atoms): 114 to 212 s each on 32 vCPUs (AMD EPYC).", "r²SCAN rough single points on the proposed forms in our DFT code, 8 runs (263 atoms): 87 to 562 s each on 16 vCPUs (AMD EPYC, Intel Xeon, Intel Xeon Platinum 8488C).", "relaxations with a learned potential, and not DFT, 4 runs (263 atoms): 3 to 10 s each on one shared H100.", "HSE06 relaxation in our DFT code (262 atoms): 330 s on 32 vCPUs (AMD EPYC).", "HSE06 single point with a search for lower states in our DFT code (262 atoms): 55 s on one H200.", "HSE06 relaxation in our DFT code, 7 runs (263 to 525 atoms): 20 to 70 s each on one H100.", "HSE06 single point with a search for lower states in our DFT code, 2 runs (263 atoms): 54 to 68 s each on one H100.", "HISS single point with a search for lower states in our DFT code, 3 runs (262 to 263 atoms): 69 to 74 s each on one H100.", "TASK single point with a search for lower states in our DFT code, 2 runs (263 atoms): 16 s each on one H100.", "TASK single point with a search for lower states in our DFT code (262 atoms): 143 s on 32 vCPUs (AMD EPYC).", "r²SCAN relaxation in our DFT code (262 atoms): 14 s on one H100.", "HSE06 relaxation in our DFT code (524 atoms): 81 s on one H200."]}